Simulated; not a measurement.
{"step": "SiH2F* → SiH2* + F*", "face": "CoSi₂(111)", "about": "Part of a network of reactions for the thermal atomic layer deposition of CoSi2 on itself. The slab was cut from the crystal at rev-vdW-DF2's lattice (a = 5.349 Å), and is 10.7 Å thick, with its lowest 50% of atoms held and Si outermost. In rev-vdW-DF2 it had the lowest surface energy of 18 endings of 9 low-index faces that aren't polar, each in its smallest cell, at chemical potentials midway between those of the film's equilibria with its two neighbouring solids. In rev-vdW-DF2's tests of this slab with Cl, CO and an adatom, a finer k-mesh than the energies' moved an energy of adsorption by up to 0.02 eV (1.6%), a wider cell (where the site was the same) by 0.01 eV (1.2%), and more held layers by 0.09 eV (7.5%), where the percentages are of those energies' mean size.", "method": "Plane-wave PAW DFT in our DFT code. rev-vdW-DF2 made the structures and vibrations, from starts that learned potentials proposed, and r²SCAN+rVV10, optB88-vdW and RPBE are single points on those structures. optB88-vdW is close kin to rev-vdW-DF2, so their agreement shows little, and RPBE has no dispersion, so it binds large fragments too weakly. A star marks what is adsorbed. Each fragment is alone in its cell on a clean face, where a film that grows is crowded and rough. Energies are electronic, with no zero-point energy unless they say so. The slab is Co36Si72, with its lowest 54 atoms held, in a cell of 1.12 nm² by 27.5 Å, with a dipole correction. Its k-mesh is 2×2 shifted for structures and 3×3 shifted for energies, which are extrapolated from a Gaussian smearing of 0.2 eV. Each energy had a search for lower electronic states. rev-vdW-DF2's also tested for a magnet, and the other methods have spin only where it found one. Wavenumbers are with the slab held still, so by the reduced mass the stretch of a bond to one of its atoms is too low, by up to about half where that atom is much the lighter. Reactants and products are each at their lowest found, and apart, from runs that aren't among those timed here. Atoms count as bonded within 1.22 times the sum of their covalent radii plus 0.1 Å, and hollows of different stacking aren't told apart.", "search": "The learned potential PET-MAD began 18 scans and 40 guesses with the bonds half made, and refined the lowest, which it also tried at 24 other places. Another learned potential climbed from 32 copies of the lowest tops. DFT tried 1 of the lowest paths, and a lower one may exist. Moves between sites and conformers are taken to be faster than the step. One calculator jumped between all these structures, which is the likely cause of any warning on its trajectory's energy.", "known_errors": ["Against 15 barriers of small molecules on Ru, Rh, Ir and NiAl, derived from measurements (three are those of functionals that match molecular beams, one of them RPBE), the mean absolute error was 0.41 eV (46% of the mean size) in rev-vdW-DF2, 0.50 (55%) in r²SCAN+rVV10, 0.35 (39%) in optB88-vdW and 0.16 (18%) in RPBE. On average rev-vdW-DF2 put the 7 from the gas 0.56 eV (77%) too low, the 5 splittings on the surface 0.29 eV (31%) too low and the 3 recombinations 0.28 eV (22%) too high. In rev-vdW-DF2, 29 differences between them of over 0.2 eV (0.87 on average) were 58% off, and 86% had the right sign. So rev-vdW-DF2 missed our pass mark (0.2 eV and 25%, with differences under 50% off and 85% right in sign). RPBE met it. Trends between faces are barely tested. No measured case had a halogen, a precursor or a large ligand, or was on Mo or a silicide.", "A random 162 steps were searched again on PET-MAD alone, about three times as hard and from another seed. In rev-vdW-DF2 its top was over 0.1 eV lower (about 14% of a typical barrier) in 24, and that much higher in 11. Only 10 of the lower ones were converged saddles that lead to the products, and those were at most 0.5 eV lower.", "As a test of the program alone, VASP made r²SCAN+rVV10 single points on the same structures for 1099 steps of smaller fragments without spin. Its barriers differed from our DFT code's by a mean 0.004 eV (0.6% of their mean size), and by at most 0.03."], "outcome": "The top is a saddle that was converged on DFT's forces, with a negative curvature along its mode. DFT relaxations from its two sides gave the structures before and after it. Those could stop at 0.05 eV/Å, so either may be a shelf and no true minimum.", "top_above_the_reactants_eV": {"rev-vdW-DF2": 0.39, "r²SCAN+rVV10": 0.37, "optB88-vdW": 0.43, "RPBE": 0.46, "range": "0.09 eV, 22% of their mean size (0.06 eV without RPBE)"}, "reaction_energy_eV": {"rev-vdW-DF2": 0.12, "r²SCAN+rVV10": 0.01, "optB88-vdW": 0.15, "RPBE": 0.15, "range": "0.14 eV, 130% of their mean size (0.14 eV without RPBE)", "signs": "too near zero to tell"}, "rates": {"about": "By transition-state theory, at kT/h over the highest in free energy of the top and the two sides, with no tunnelling, diffusion or count of equivalent paths. Where two fragments meet, a constant is per site, and is to be multiplied by both coverages. The adsorbate's atoms vibrate harmonically on a rigid slab, with imaginary modes and those under 50 cm⁻¹ raised to that, which understates the entropy of what is loosely bound.", "°C": [200, 300, 400], "forward": {"rev-vdW-DF2_zero_point_change_to_the_top_eV": -0.03, "rev-vdW-DF2_prefactor_over_the_top_at_300_°C_per_s": "1.4e+12", "log10_rate_constant_per_s": {"rev-vdW-DF2": [8.2, 8.9, 9.4], "r²SCAN+rVV10": [8.5, 9.1, 9.6], "optB88-vdW": [7.9, 8.7, 9.2], "RPBE": [7.6, 8.4, 9.0], "range": [0.9, 0.7, 0.6], "range_without_RPBE": [0.6, 0.4, 0.4]}}, "backward": {"rev-vdW-DF2_zero_point_change_to_the_top_eV": 0.01, "rev-vdW-DF2_prefactor_over_the_top_at_300_°C_per_s": "1.8e+12", "log10_rate_constant_per_s": {"rev-vdW-DF2": [9.3, 9.8, 10.2], "r²SCAN+rVV10": [8.3, 9.0, 9.5], "optB88-vdW": [9.3, 9.8, 10.2], "RPBE": [8.9, 9.5, 9.9], "range": [1.0, 0.8, 0.7], "range_without_RPBE": [1.0, 0.8, 0.7]}}}, "in_rev-vdW-DF2": {"apart": {"SiH2F*": "Si to 1 Co and 1 Si", "F*": "F to 1 Si", "SiH2*": "Si to 1 Co and 2 Si"}, "along_the_path": {"before": {"eV_against_the_top_on_the_structures_mesh": -0.39, "parting_F1–Si2_Å": 1.64, "bonded": "Si to 1 Co and 1 Si"}, "top": {"eV_against_the_top_on_the_structures_mesh": 0.0, "parting_F1–Si2_Å": 2.17, "bonded": "F to 1 Si; Si to 1 Co and 2 Si"}, "after": {"eV_against_the_top_on_the_structures_mesh": -0.28, "parting_F1–Si2_Å": 3.2, "bonded": "F to 1 Si; Si to 1 Co and 2 Si"}}, "at_the_top": {"bonds_to_the_slab_Å": {"F1–Si(s)": [1.74], "Si2–Co(s)": [2.25], "Si2–Si(s)": [2.52, 2.67]}, "own_bonds_Å": {"F1–Si2": 2.17, "Si2–H3": 1.49, "Si2–H4": 1.49}, "bader_charge_e": -0.43, "bader_charges_e": {"F1": -0.88, "Si2": 1.7, "H3": -0.63, "H4": -0.63}, "work_function_eV": {"clean": 5.15, "with_it": 5.07}, "d_band_centre_of_the_bonded_atoms_when_clean_eV": -1.26, "largest_move_of_a_slab_atom_Å": 0.16, "wavenumbers_cm-1": "146i 112 135 152 314 448 488 563 713 913 2131 2149", "structure_Å": "F1 0.00 0.00 1.82; Si2 2.15 0.26 1.64; H3 2.20 -1.14 2.17; H4 2.31 1.22 2.76; Si(s) 0.02 -0.20 0.09; Co(s) 2.00 0.85 -0.52; Si(s) 4.02 -0.23 0.03"}}, "run_times": ["a search for a fragment's poses with the learned potential PET-MAD (112 atoms): 470 s on 16 vCPUs (Intel Xeon).", "a search for a step's saddles with the learned potential PET-MAD (112 atoms): 2,022 s on 16 vCPUs (Intel Xeon).", "rev-vdW-DF2 search for a saddle and its ends in our DFT code, with the learned potential PET-MAD choosing the steps (112 atoms): 784 s on 16 vCPUs (AMD EPYC).", "rev-vdW-DF2 relaxation of a slab in our DFT code (108 atoms): 32 s on 16 vCPUs (AMD EPYC).", "rev-vdW-DF2 single point on a slab in our DFT code, with a search for lower electronic states, 3 runs (108 to 112 atoms): 19 to 704 s each on 16 vCPUs (AMD EPYC, Intel Xeon).", "r²SCAN+rVV10 single point on a slab in our DFT code, with a search for lower electronic states, 2 runs (108 to 112 atoms): 115 to 429 s each on 16 vCPUs (AMD EPYC, Intel Xeon).", "optB88-vdW single point on a slab in our DFT code, with a search for lower electronic states, 2 runs (108 to 112 atoms): 45 to 111 s each on 16 vCPUs (AMD EPYC, Intel Xeon).", "RPBE single point on a slab in our DFT code, with a search for lower electronic states, 2 runs (108 to 112 atoms): 34 to 40 s each on 16 vCPUs (AMD EPYC).", "searches for saddles and their ends with a learned potential, and not DFT (112 atoms): 16 s on one shared H100.", "rev-vdW-DF2 force constants of an adsorbate by finite differences in our DFT code (112 atoms): 446 s on 16 vCPUs (Intel Xeon)."]}